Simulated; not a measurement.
{"formula": "TbWC2", "space_group": "Pnma", "property": "Bader charges", "method": {"name": "r²SCAN, with Bader's analysis of the density", "program": "our DFT code", "known_error": "In our tests on ten compounds of lanthanides with 4f in the core, our DFT code's charge on the lanthanide was 0.03 to 0.08 e higher than VASP's, and no other element's differed by more."}, "notes": ["Sites are numbered by element in the order of the structure's list, and are given only where an element's atoms differ by 0.05 e or more.", "A Bader charge is not an oxidation state: in a salt it's usually smaller, and in an alloy it also counts how the atoms share the space.", "Our own script averages the atoms' charges, and gives any maximum of the density on a bond between two like atoms of a non-metal or metalloid to those atoms.", "Electrons between the atoms, as in an electride, count as an atom's unless the density has a maximum there.", "The values leave out spin–orbit coupling.", "The remaining notes are on the crystal's structure and ground state.", "Tb is calculated as trivalent, with its 4f electrons held in the core, so their moment and levels are left out. Its PAW file is pslibrary's, regenerated with an added f projector that was set by agreement with VASP.", "The ground state's values with spin–orbit coupling are our DFT code's without it, plus the changes that VASP finds in r²SCAN, since our DFT code can't add it with our PAW files that hold 4f electrons in the core."], "structure": {"cell": {"a": 5.732, "b": 3.391, "c": 10.786}, "sites": [["Tb", "4c", 0.0865, 0.25, 0.1371], ["W", "4c", 0.4036, 0.25, 0.8888], ["C", "4c", 0.1596, 0.25, 0.7527], ["C", "4c", 0.2188, 0.25, 0.4819]], "relaxed_in": "r²SCAN", "starting_structure": "a calculated one from the Materials Project"}, "values": {"mean_charges_e": {"Tb": 1.72, "W": 1.61, "C": -1.66}, "charges_of_unlike_sites_e": {"C1": -1.63, "C2": -1.7}, "mean_basin_volumes_Å3": {"Tb": 14.1, "W": 12.9, "C": 12.7}}, "ground_state": {"method": "r²SCAN", "program": "our DFT code", "energy_above_hull_meV_per_atom": 5, "magnetic_order_without_4f_moments": "none"}, "run_times": {"this_property": ["Our DFT code, r²SCAN single point with Bader charges (16 atoms, 448 k-points): 21 s on 16 vCPUs (AMD EPYC)."]}}